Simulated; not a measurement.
{"formula": "ZrNi2Si2", "space_group": "P4/nmm", "property": "plasma frequency and Fermi velocity", "method": {"name": "r²SCAN", "program": "The DFT code and BoltzTraP2 26.3.1", "known_error": "In our tests on 28 metals, its plasma frequencies missed the measured ones by 13% in the median and were mostly too high, most of all in the magnets Fe and FeSn, at 1.7 and 2.6 times the measured."}, "notes": ["BoltzTraP2 interpolated the bands from 147 irreducible k-points. The sums over the Fermi surface are at 300 K, without spin–orbit coupling. The plasma frequency is Drude's, unscreened. All electrons are taken to have one mean free path λ, which isn't calculated. Correlations that make electrons heavier are left out."], "values": {"plasma_frequency_eV": 4.08, "rms_fermi_velocity_1e5_m_per_s": 4.95, "resistivity_times_mean_free_path_1e-16_ohm_m2": 15.2, "lowest_plasma_frequency_eV": 3.02, "highest_plasma_frequency_eV": 4.52, "resistivity_times_mean_free_path_along_best_axis_1e-16_ohm_m2": 12.3, "resistivity_times_mean_free_path_along_worst_axis_1e-16_ohm_m2": 28.9}, "structure": {"origin_choice": 2, "cell": {"a": 3.823, "c": 9.241}, "sites": [["Zr", "2c", 0.25, 0.25, 0.252], ["Ni", "2a", 0.75, 0.25, 0], ["Ni", "2c", 0.25, 0.25, 0.6264], ["Si", "2b", 0.75, 0.25, 0.5], ["Si", "2c", 0.25, 0.25, 0.867]], "relaxed_in": "r²SCAN", "starting_structure": "a calculated one from the Alexandria database"}, "ground_state": {"method": "r²SCAN", "program": "dft", "energy_above_hull_meV_per_atom": 11, "magnetic_order": "none"}, "notes_on_the_results": {"notes": ["The plasma frequency is 4.52 eV in the ab plane and 3.02 along c, with a root mean square of 4.08. On their own k-mesh, these sums have 0.35 states per eV and atom at the Fermi level.", "The resistivity times λ is 12.3 × 10⁻¹⁶ Ω m² in the ab plane and 28.9 along c, with a harmonic mean of 15.2.", "The remaining notes are on the crystal's structure and ground state.", "The crystal lies 11 meV per atom above another structure of this formula, a measured one (COD 1530965) in space group I4/mmm."]}, "run_times": {"this_property": ["r²SCAN single point with band energies (10 atoms, 300 k-points, bands at 72 k-points): 11 s on 4 vCPUs (AMD EPYC).", "r²SCAN single point with band energies, 2 runs (10 atoms, 300 k-points): 6 s (bands at 147 k-points) and 9 s (bands at 320 k-points) on 16 vCPUs (AMD EPYC).", "BoltzTraP2, band interpolation and Boltzmann transport, 2 runs (10 atoms, 5 bands): 3 s (72 irreducible k-points) and 3 s (147 irreducible k-points) on 4 vCPUs (AMD EPYC).", "Together these used 5.1 vCPU-minutes."]}}